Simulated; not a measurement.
{"formula": "Al2C", "space_group": "P6_3/mmc", "property": "elastic stiffness", "method": {"name": "r²SCAN, from the stresses under strains of about 2% with the atoms relaxed, at 0 K", "program": "dft", "known_error": "In our tests of r²SCAN on semiconductors and insulators without moments, the bulk modulus was typically 6% from the measured one (167 crystals), and the shear modulus 4%, mostly too high (57). The strained cells have tetrahedra with Blöchl's correction."}, "notes": ["The constants are the independent ones, in Voigt's notation, with x along a and y in the plane of a and b.", "The first three moduli are a polycrystal's, as Hill's means of Reuss's and Voigt's bounds, and they give the sound speeds and the Debye temperature. The hydrostatic bulk modulus is a single crystal's, in the limit of zero pressure. The minimum conductivity is Cahill's estimate of what vibrations alone would carry in the same solid fully disordered, at high temperature, and isn't the crystal's.", "An elastically stable crystal can still have unstable vibrations."], "caution": "The crystal's structure or ground state is in some doubt; see the notes after the results.", "structure": {"cell": {"a": 3.121, "c": 9.332}, "sites": [["Al", "4f", "1/3", "2/3", 0.1096], ["C", "2a", 0, 0, 0]], "relaxed_in": "r²SCAN", "starting_structure": "a calculated one from the Alexandria database"}, "values": {"bulk_modulus_GPa": 131, "shear_modulus_GPa": 102, "young_modulus_GPa": 243, "poisson_ratio": 0.19, "elastically_stable": true, "elastic_constants_GPa": {"C11": 321, "C12": 34.9, "C13": 30.4, "C33": 347, "C44": 58.7}, "density_g_per_cm3": 2.78, "hydrostatic_bulk_modulus_GPa": 131, "bulk_modulus_bounds_GPa": [131, 131], "shear_modulus_bounds_GPa": [91.7, 112], "universal_anisotropy_index": 1.1, "bulk_over_shear_modulus": 1.29, "young_moduli_along_x_y_z_GPa": [316, 316, 341], "linear_compressibilities_along_x_y_z_per_TPa": [2.6, 2.6, 2.43], "longitudinal_sound_speed_km_per_s": 9.79, "transverse_sound_speed_km_per_s": 6.05, "mean_sound_speed_km_per_s": 6.67, "debye_temperature_K": 842, "minimum_lattice_thermal_conductivity_W_per_m_K": 2.2}, "ground_state": {"method": "r²SCAN", "program": "dft", "energy_above_hull_meV_per_atom": 101, "magnetic_order": "none"}, "notes_on_the_results": {"notes": ["The remaining notes are on the crystal's structure and ground state.", "In r²SCAN, a gap as narrow as this crystal's is often half the real one, or less."]}, "run_times": {"this_property": ["r²SCAN relaxation in a fixed cell for the elastic constants, 4 runs (6 atoms, 3,872 k-points): from 6 s (3 steps) to 17 s (4 steps) on 16 vCPUs (AMD EPYC), summing to 47 s."]}}